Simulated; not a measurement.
{"formula": "PbMoO4", "space_group": "I4_1/a", "property": "the optical frequencies, with the atoms that move in each", "method": {"name": "lattice dynamics at Γ, starting from the crystal as relaxed in revPBE+D3", "program": "our DFT code", "run_in": "revPBE+D3", "as_run": ["Our DFT code calculated the vibrations at Γ by perturbation theory in revPBE+D3, for the relaxed crystal."], "in_general": "The harmonic frequencies at the zone centre of the primitive cell are calculated in the ground state's own method and magnetic order, for a metal or an insulator. They leave out the longitudinal shift, anharmonicity and the rest of the zone, so they can't show that a crystal is stable. Against 15 or more crystals' measurements, r²SCAN's and HSE06's highest frequency was typically 2 or 3% off, more if soft. Our DFT code gives the force constants, or VASP the forces on displaced atoms, from which our own scripts take them. The scripts impose the crystal's symmetry and the acoustic sum rule, and find the modes."}, "notes": ["Our DFT code calculated the vibrations at Γ by perturbation theory in revPBE+D3, for the relaxed crystal."], "caution": "Some of these results are doubtful; see the notes after them.", "structure": {"origin_choice": 2, "cell": {"a": 5.471, "c": 12.229}, "sites": [["Pb", "4a", 0, 0.25, 0.125], ["Mo", "4b", 0, 0.25, 0.625], ["O", "16f", 0.1365, 0.0149, 0.7056]], "relaxed_in": "revPBE+D3", "starting_structure": "a measured one from the Crystallography Open Database"}, "values": {"lowest_optical_vibration_at_Γ_in_cm⁻¹": 59, "highest_vibration_at_Γ_without_the_longitudinal_shift_in_cm⁻¹": 863}, "notes_on_the_results": {"notes": ["Optical vibrations at Γ in cm⁻¹, each with the element that has the largest share of its kinetic energy: 59 (×2, 97% Pb), 66 (43% Pb), 70 (100% Pb), 82 (71% Mo), 84 (×2, 40% Pb), 103 (×2, 96% O), 108 (×2, 49% O), 168 (100% O), 190 (×2, 81% O), 211 (100% O), 252 (85% O), 291 (×2, 81% O), 308 (100% O), 308 (100% O), 344 (96% O), 348 (×2, 92% O), 363 (96% O), 377 (100% O), 746 (×2, 77% O), 751 (81% O), 752 (×2, 76% O), 771 (75% O), 861 (100% O), 863 (100% O). In a polar crystal these are the transverse frequencies.", "Each element's frequency in cm⁻¹, if one of its atoms moved in every primitive cell, all in step, with the other atoms held, as a root mean square over sites and directions: Pb 65, Mo 384 and O 468. The root mean square of all the frequencies at Γ, with the three acoustic ones as zero, is 414 cm⁻¹."], "on_the_method": {"caveats": ["D3's coefficients change steeply with this crystal's size, which may have given it a false cell, energy, modulus or magnetic order."]}}, "run_times": {"this_calculation": ["Our DFT code, revPBE+D3 DFPT Γ-point phonons with their ground state (12 atoms, 75 k-points): 31 s on 16 vCPUs (Intel Xeon)."]}}